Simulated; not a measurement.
{"property": "segregation of a dopant, solute or vacancy to a planar fault", "host": "Re", "host_structure": "hcp", "fault": "I2 stacking fault on (0 0 0 1)", "guest": "Cu on a site of Re", "series": ["Guests on sites of Re at the I2 stacking fault on (0 0 0 1) in hcp Re"], "definition": "A segregation energy is that of the cell with the guest at a site, less that with it at the reference, 12.3 Å from the fault's middle. A negative one means that the fault binds the guest.", "method": "r²SCAN, with plane waves and PAW, in a fixed periodic cell of 144 sites, in which the faults lie 27 Å apart and the guest 9.6 Å from its images. The learned potential PET-MAD, which knows no charge, relaxed 15 starts, with the guest or its neighbours pushed off each site. r²SCAN relaxed every atom, from each ideal site, keeping each start's symmetry. The plane waves faded out smoothly about a cutoff of 450 eV, with Gaussian smearing of 0.2 eV, and energies are taken to zero width. It was relaxed on 4×4×1 k-points, and its energy is on 7×7×2. The DFT code's search for lower electronic states ran on each final structure, on the coarser mesh, and included magnetic ones. PBEsol and RPBE repeated the main sites as single points on r²SCAN's structures, at 360 and 360 eV. The structures were scaled by 0.997 for PBEsol and 1.009 for RPBE, which brings the pure host to that functional's own volume. There is no spin–orbit coupling, and no vibration or temperature. Neighbours are listed out to 3.34 Å, or to 1.22 times the nearest one's distance if that is more.", "known_errors": "No segregation energy has been checked directly. The changes that they imply in an intrinsic fault's energy missed their check against four measured alloys of Cu and Ag, with 5 to 10% of solute: all fell, as measured, but the median error was 75% (8 mJ/m²), and the three of Cu fell too far. Wider or longer cells, or denser k-meshes, moved the energies of ten substitutional solutes in nonmagnetic elemental metals by 0.005 eV (5%) on average, and at most by 0.02. Larger cells weren't tried in compounds. A search with three times the starts and no symmetry changed one of 13 cases drawn at random, none of them an interstitial, by over 0.01 eV. That was Ni in TiN, by 0.06, which can leave its site in several directions. A metal's expansion is an estimate, corrected by the finer mesh's stress and a guessed stiffness, and can differ by 0.05 Å from its relaxed structure's.", "segregation_energy_on_the_site_nearest_the_fault's_middle_eV": {"r2SCAN": 0.164, "PBEsol": 0.166, "RPBE": 0.144}, "agreement": "The methods agree on the sign. They span 0.022, or 14% of their mean size.", "lowest_site_near_the_fault": {"height_ang": -5.58, "segregation_energy_eV": {"r2SCAN": 0.043, "PBEsol": 0.041, "RPBE": 0.037}}, "sites": [{"height_ang": -1.11, "segregation_energy_eV": {"r2SCAN": 0.164, "PBEsol": 0.166, "RPBE": 0.144}, "r2SCAN": {"without_the_guest": {"stacking": "cubic", "neighbours_ang": "3 Re at 2.731, 9 Re at 2.759", "bader_charge_e": -0.03}, "neighbours_ang": "6 Re at 2.727, 6 Re at 2.755", "move_off_the_site_ang": 0.01, "bader_charge_e": -0.08, "segregation_on_the_coarser_mesh_eV": 0.166}}, {"height_ang": -3.36, "segregation_energy_eV": {"r2SCAN": 0.056, "PBEsol": 0.067, "RPBE": 0.048}, "r2SCAN": {"without_the_guest": {"stacking": "hexagonal", "neighbours_ang": "3 Re at 2.728, 9 Re at 2.759", "bader_charge_e": 0.03}, "neighbours_ang": "3 Re at 2.717, 3 Re at 2.727, 6 Re at 2.754", "move_off_the_site_ang": 0.02, "bader_charge_e": -0.09, "segregation_on_the_coarser_mesh_eV": 0.077}}, {"height_ang": -5.58, "segregation_energy_eV": {"r2SCAN": 0.043, "PBEsol": 0.041, "RPBE": 0.037}, "r2SCAN": {"without_the_guest": {"stacking": "hexagonal", "neighbours_ang": "3 Re at 2.728, 3 Re at 2.749, 6 Re at 2.759", "bader_charge_e": 0.0}, "neighbours_ang": "3 Re at 2.713, 3 Re at 2.719, 6 Re at 2.751", "move_off_the_site_ang": 0.0, "bader_charge_e": -0.12, "segregation_on_the_coarser_mesh_eV": 0.054}}, {"height_ang": -10.04, "segregation_energy_eV": {"r2SCAN": 0.019}, "r2SCAN": {"without_the_guest": {"stacking": "hexagonal", "neighbours_ang": "3 Re at 2.735, 3 Re at 2.747, 6 Re at 2.759", "bader_charge_e": 0.0}, "neighbours_ang": "2 Re at 2.712, 4 Re at 2.717, 6 Re at 2.750", "move_off_the_site_ang": 0.01, "bader_charge_e": -0.12, "segregation_on_the_coarser_mesh_eV": 0.028}}, {"height_ang": -12.28, "role": "the reference", "stands_at_eV": 0.0, "r2SCAN": {"without_the_guest": {"stacking": "hexagonal", "neighbours_ang": "3 Re at 2.735, 3 Re at 2.747, 6 Re at 2.759", "bader_charge_e": 0.0}, "neighbours_ang": "2 Re at 2.711, 4 Re at 2.717, 6 Re at 2.749", "move_off_the_site_ang": 0.01, "bader_charge_e": -0.12}}], "change_in_the_fault's_energy_for_each_percent_of_those_sites_mJ_per_m2": {"about": "It's an estimate for dilute guests spread at random, with no segregation. One part sums the energies on the 6 atomic planes of Re nearest the fault, and is uncertain by about 2.8, from the reference alone. The other is from the clean fault's energies in the DFT code under biaxial strains of ±2%, as each per cent changes the lattice by −0.06%, taken as alike along all axes.", "r2SCAN": 13.0, "its_parts": {"from_the_sites": 12.8, "from_the_lattice": 0.2}}, "relaxation_volume_at_the_reference_from_the_cell's_pressure_r2SCAN_ang3": -2.6, "clean_fault_r2SCAN": {"energy_mJ_per_m2": 201, "expansion_along_the_normal_ang": 0.01, "volume_for_each_site_ang3": 14.71}, "perfect_crystal_r2SCAN": {"space_group": "P6_3/mmc (194)", "unstrained_cell_to_which_the_indices_refer": {"a_ang": 2.759, "b_ang": 2.759, "c_ang": 4.461, "alpha": 90.0, "beta": 90.0, "gamma": 120.0}, "bulk_modulus_at_fixed_shape_and_sites_GPa": 387}, "structures_r2SCAN": {"about": "The atoms are those nearest the guest, in Å from it, with z along the fault's normal.", "cell_ang": [[8.276, -4.778, 0.0], [0.0, 9.557, 0.0], [-1.379, -0.796, 26.776]], "at_a_height_of_-1.11_ang": ["Cu 0.000 0.000 0.000", "Re -1.358 -0.784 -2.229", "Re 0.000 -1.587 2.217", "Re -1.374 0.794 2.217", "Re 0.003 1.570 -2.231", "Re 1.361 -0.782 -2.231", "Re 1.376 0.794 2.220", "Re 1.377 -2.386 -0.014", "Re -1.377 2.385 -0.014", "Re 1.377 2.387 -0.016", "Re 2.755 -0.001 -0.016", "Re -1.381 -2.385 -0.016", "Re -2.756 -0.003 -0.016", "Re -2.760 -1.594 2.218", "Re 2.761 -1.592 2.218", "Re 0.002 3.188 2.218", "Re 0.002 -3.202 -2.238", "Re -2.772 1.603 -2.238", "Re 2.777 1.604 -2.241", "Re -0.002 -0.001 -4.535", "Re -1.383 -0.798 4.456", "Re -0.004 1.592 4.468", "Re 1.377 -0.799 4.468", "Re 1.382 -3.984 2.226", "Re -2.759 3.189 2.226", "Re 4.131 2.385 0.029", "Re -1.383 -3.985 2.226", "Re -4.143 0.794 2.226", "Re -0.001 -4.772 0.028", "Re -4.133 2.385 0.028"], "at_the_reference": ["Cu 0.000 0.000 0.000", "Re 1.361 0.786 2.208", "Re 1.359 0.784 -2.212", "Re -0.006 -1.581 2.209", "Re -1.372 0.785 2.209", "Re -0.006 -1.577 -2.212", "Re -1.369 0.784 -2.212", "Re 1.349 -2.394 -0.009", "Re -1.399 2.365 -0.009", "Re 1.402 2.365 -0.009", "Re 2.750 0.032 -0.009", "Re -1.348 -2.397 -0.009", "Re -2.750 0.031 -0.009", "Re 2.763 -1.602 2.226", "Re -0.006 3.194 2.226", "Re 2.765 -1.602 -2.233", "Re -0.005 3.196 -2.233", "Re -2.776 -1.603 2.227", "Re -2.778 -1.604 -2.235", "Re -0.003 -0.002 4.507", "Re 0.000 0.000 -4.541", "Re -4.122 -2.380 -0.001", "Re 2.751 3.181 -2.228", "Re 4.131 0.792 -2.228", "Re 0.000 4.760 -0.002", "Re 4.123 -2.380 -0.002", "Re 1.374 -3.981 2.224", "Re -2.761 3.181 2.224", "Re 1.373 -3.981 -2.231", "Re -2.761 3.179 -2.231"]}, "run_times": ["r²SCAN relaxation of the perfect crystal, in the DFT code (2 atoms): 23 s on 8 vCPUs (AMD EPYC).", "r²SCAN relaxation of a fault, with single points of it and of the perfect crystal, in the DFT code (12 atoms): 305 s on 16 vCPUs (AMD EPYC).", "a search of a guest's sites and forms on the learned potential PET-MAD (144 atoms): 45 s on 16 vCPUs (Intel Xeon).", "r²SCAN runs of the wide cell without a guest, in the DFT code, 2 runs (144 atoms): 138 to 672 s each on 16 vCPUs (AMD EPYC).", "r²SCAN relaxation and single point of a guest at one site, in the DFT code, 5 runs (144 atoms): 2,756 to 6,045 s each on 16 vCPUs (AMD EPYC, Intel Xeon).", "PBEsol search for the perfect crystal's volume, in the DFT code (2 atoms): 11 s on 8 vCPUs (AMD EPYC).", "PBEsol single points on r²SCAN's structures, in the DFT code, 4 runs (144 atoms): 1,130 to 1,805 s each on 16 vCPUs (Intel Xeon, Intel Xeon 6975P-C).", "RPBE search for the perfect crystal's volume, in the DFT code (2 atoms): 14 s on 8 vCPUs (AMD EPYC).", "RPBE single points on r²SCAN's structures, in the DFT code, 4 runs (144 atoms): 1,390 to 1,821 s each on 16 vCPUs (AMD EPYC 9755, Intel Xeon, Intel Xeon 6975P-C)."]}